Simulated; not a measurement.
{"formula": "BaLaAuTe3", "space_group": "P2_1/m", "property": "Bader charges", "method": {"name": "r²SCAN+rVV10, with Bader's analysis of the density", "program": "our DFT code", "known_error": "In our tests on over 100 crystals, our DFT code's and VASP's mean charges of an element differed by 0.01 e in the median, and by about 0.3 e at most, in perchlorates, where our DFT code's match a calculation with all the electrons."}, "notes": ["Sites are numbered by element in the order of the structure's list, and are given only where an element's atoms differ by 0.05 e or more.", "A Bader charge is not an oxidation state: in a salt it's usually smaller, and in an alloy it also counts how the atoms share the space.", "Our own script averages the atoms' charges, and gives any maximum of the density on a bond between two like atoms of a non-metal or metalloid to those atoms.", "The values leave out spin–orbit coupling.", "The remaining notes are on the crystal's structure and ground state.", "Without spin–orbit coupling, a narrow gap in r²SCAN+rVV10 of a compound of Sb, Te, Hg or Tl can be too wide as well as too narrow."], "caution": "The crystal's structure or ground state is in some doubt; see the notes after the results.", "structure": {"cell": {"a": 9.406, "b": 4.562, "c": 10.108, "beta": 103.81}, "sites": [["Ba", "2e", 0.1906, 0.25, 0.2484], ["La", "2e", 0.6793, 0.25, 0.1658], ["Au", "2e", 0.0938, 0.25, 0.5907], ["Te", "2e", 0.0919, 0.25, 0.8678], ["Te", "2e", 0.5628, 0.25, 0.8342], ["Te", "2e", 0.7664, 0.25, 0.4853]], "relaxed_in": "r²SCAN+rVV10", "starting_structure": "a calculated one from the Alexandria database"}, "values": {"mean_charges_e": {"Ba": 1.41, "La": 1.73, "Au": -0.32, "Te": -0.94}, "charges_of_unlike_sites_e": {"Te1": -0.99, "Te2": -1.25, "Te3": -0.58}, "mean_basin_volumes_Å3": {"Ba": 28.6, "La": 23.0, "Au": 25.6, "Te": 44.1}}, "ground_state": {"method": "r²SCAN+rVV10", "program": "our DFT code", "energy_above_hull_meV_per_atom": 41, "magnetic_order": "none"}, "notes_on_the_results": {"notes": ["The remaining notes are on the crystal's structure and ground state.", "The crystal lies 41 meV per atom above another structure of this formula, one from OQMD in space group Pnma."]}, "run_times": {"this_property": ["Our DFT code, r²SCAN+rVV10 single point with Bader charges (12 atoms, 90 k-points): 16 s on 16 vCPUs (AMD EPYC)."]}}